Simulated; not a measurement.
{"formula": "MgZr3N", "space_group": "C2/m", "property": "orbital make-up of the electronic states", "method": {"name": "r²SCAN, with Löwdin's projections of the states", "program": "our DFT code", "known_error": "In our tests on 61 crystals, our DFT code and VASP agreed within 0.05 eV on a centre and 1 point on a share nine times in ten, but another choice of orbitals often changes a share by 10 to 60% of itself, and typically moves a centre by 0.1 eV, or by 0.3 for an early metal's d and 0.7 for a metal's p."}, "notes": ["Our DFT code projects the states on free atoms' orbitals, made orthogonal by Löwdin's method, and our own script averages over energy, so counts and shares are approximate.", "A shell's centre is the mean energy of the middle 80% of its filled states, over all its element's atoms, and its marks are the means around their 10% and 90% points. Its count includes its share of the bonds, so a formally empty shell has one too.", "What a shell has below the lowest energy that is counted, as in the 2s bands of N, O and F, is left out, so its count can be short.", "Energies are from the Fermi level, and states are counted down to −12 eV. A shell may have gaps between its marks, so its centre is a mean and needn't be a level. Weight in a distant band can pull a mark far out, and the centre too.", "Densities of states are of both spins, and are converged to about 5%, except beside narrow peaks and in dips. Those at the Fermi level are averaged over about 0.1 eV, so beside a steep edge they take in its tail.", "The rest of the states lies in shells that aren't named, such as most elements' outer s, or in no orbital, as between the atoms. Most metals' empty p shells aren't projected on, so their neighbours' counts and shares take in part of that weight."], "caution": "The crystal's structure or ground state is in some doubt; see the notes after the results.", "values": {"filled_shells": {"Zr 4d": {"electrons_per_atom": 3.0, "centre_eV": -1.82, "lower_mark_eV": -5.1, "upper_mark_eV": -0.4}, "N 2p": {"electrons_per_atom": 4.1, "centre_eV": -5.05, "lower_mark_eV": -5.9, "upper_mark_eV": -3.6}}, "states_at_the_fermi_level_per_eV_per_atom": 0.57, "mean_states_per_eV_per_atom_in_ranges_from_the_fermi_level": {"−1.5 to 0 eV": 0.8, "−0.3 to 0 eV": 0.61, "0 to 0.3 eV": 0.59, "0 to 1.5 eV": 0.69}, "shares_at_the_fermi_level_percent": {"Zr 4d": 82, "N 2p": 3, "the rest": 16}, "states_at_the_fermi_level_per_eV_per_atom_of_its_element": {"Zr 4d": 0.78, "N 2p": 0.085}}, "structure": {"cell": {"a": 10.58, "b": 4.708, "c": 8.161, "beta": 113.34}, "sites": [["Mg", "4i", 0.1108, 0, 0.4404], ["Zr", "4i", 0.1439, 0, 0.9358], ["Zr", "4i", 0.353, 0, 0.3276], ["Zr", "4i", 0.3928, 0, 0.8088], ["N", "4i", 0.3789, 0, 0.0742]], "relaxed_in": "r²SCAN", "starting_structure": "a calculated one from the Alexandria database"}, "ground_state": {"method": "r²SCAN", "program": "our DFT code", "energy_above_hull_meV_per_atom": 64, "magnetic_order": "none"}, "notes_on_the_results": {"notes": ["Within 1.5 eV of the Fermi level the density of states, per eV and atom and averaged over about 0.1 eV, is highest (1.03) at −1.45 eV. It stays above half of that from −1.98 to −0.43 eV, which reaches beyond those 1.5 eV. Within 1.5 eV of the Fermi level it is lowest (0.46) at −0.35 eV.", "The remaining notes are on the crystal's structure and ground state.", "Another structure of this formula, one built by analogy with a form of Zr₃ZnN, in space group Cmcm, lies 30 meV per atom below the crystal."]}, "run_times": {"this_property": ["Our DFT code, r²SCAN single point with density of states (10 atoms, 9×9×9 k-mesh, 17×17×17 k-mesh for the density of states): 71 s on 16 vCPUs (AMD EPYC)."]}}